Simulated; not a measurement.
{"formula": "Ag2BrClF", "space_group": "C2/m", "property": "relaxed structure and formation energy", "method": {"name": "r²SCAN+rVV10", "program": "dft", "known_error": "On compounds with a large volume per atom in our tests, it missed measured formation enthalpies by 0.06 eV per atom and volumes by 1.7% on average. Its competing phases and elements may have used any of our builds. Put on one zero, their energies agreed within 0.13 meV per atom in nine of ten, but about one magnetic run in fifty ended in another state."}, "notes": ["The hull is built from a list of measured and predicted phases of these elements, in the same method. Most of those were relaxed by a learned potential and then loosely by DFT, which in a few left the potential's cell as it was.", "In our tests the cohesive energies of 22 transition metals missed by 0.4 eV per atom on average, and a compound carries its elements' errors in proportion.", "The states at the Fermi level are averaged over about 0.1 eV.", "A label such as Ag1 counts that element's sites, in the structure's order.", "The formation energy is relative to fcc Ag, solid Br₂, Cl₂ molecules and F₂ molecules.", "Our list of phases has no other structure of this formula, so none was compared.", "Without a U, r²SCAN+rVV10 can turn an insulating oxide or halide with moments into a metal.", "r²SCAN+rVV10 can give a metal moments that are too large, or that the real one lacks, and can choose the wrong order."], "caution": "Some of these results are doubtful; see the notes after them.", "structure": {"cell": {"a": 13.427, "b": 3.862, "c": 8.657, "beta": 107.12}, "sites": [["Ag", "4i", 0.1709, 0, 0.3079], ["Ag", "4i", 0.3524, 0, 0.1249], ["Br", "4i", 0.1763, 0, 0.6411], ["Cl", "4i", 0.4602, 0, 0.7669], ["F", "4i", 0.1785, 0, 0.0321]], "relaxed_in": "r²SCAN+rVV10", "before_relaxation": {"source": "a calculated one from the Alexandria database", "space_group": "C2/m", "cell": {"a": 13.992, "b": 3.875, "c": 9.284, "beta": 108.16}, "sites": [["Ag", "4i", 0.1542, 0, 0.2888], ["Ag", "4i", 0.3443, 0, 0.1355], ["Br", "4i", 0.2028, 0, 0.6604], ["Cl", "4i", 0.471, 0, 0.7463], ["F", "4i", 0.1734, 0, 0.0214]]}}, "values": {"formation_energy_eV_per_atom": -0.751, "energy_above_hull_meV_per_atom": 24, "cohesive_energy_eV_per_atom": 2.75, "band_gap_eV": 0.0, "states_at_fermi_level_per_eV_per_atom": 0.37, "unenhanced_sommerfeld_coefficient_mJ_per_K2_per_mol_of_atoms": 0.87, "density_g_per_cm3": 5.42, "volume_Å3_per_atom": 21.45, "magnetic_order": "ferromagnetic", "kind_of_order_is_decided_in_this_method": false, "net_moment_μB_per_formula_unit": 1.0, "dimensions_of_bonding": 3, "is_polar": false, "nearest_neighbours_Å": {"Ag–F": 2.23, "Ag–Cl": 2.41, "Ag–Br": 2.76}, "neighbours": {"Ag1": "1 F at 2.42 Å, 2 Cl at 2.56 Å and 3 Br (2 at 2.76 and 1 at 2.86 Å) [AgFCl₂Br₃ octahedron, angles 85 to 98°]", "Ag2": "3 F (1 at 2.23 and 2 at 2.33 Å), 1 Cl at 2.41 Å and 2 Br at 2.90 Å [AgF₃ClBr₂ octahedron, angles 79 to 112°]", "Br": "5 Ag (2 at 2.76, 1 at 2.86 and 2 at 2.90 Å)", "Cl": "3 Ag (1 at 2.41 and 2 at 2.56 Å)", "F": "4 Ag (1 at 2.23, 2 at 2.33 and 1 at 2.42 Å)"}, "shortest_distances_of_other_pairs_Å": {"Ag–Ag": 3.27}, "lowest_mixture_of_other_formulas": [{"formula": "Ag3Br2Cl2", "space_group": "P-1", "share_of_atoms": 0.7, "formation_energy_eV_per_atom": -0.531, "structure_is_from": "OQMD"}, {"formula": "AgF2", "space_group": "Pbca", "share_of_atoms": 0.3, "formation_energy_eV_per_atom": -1.343, "structure_is_from": "the Materials Project"}], "energy_above_that_mixture_meV_per_atom": 24}, "notes_on_the_results": {"notes": ["DFT reaches this structure both by itself and after a learned potential has taken the relaxation's first steps. No distortion of lower symmetry was looked for, except any that an order of spins or orbitals brings, so the crystal may be unstable against one.", "Through its 3 Br, 2 Cl and 1 F, Ag1 shares a face with 1 Ag, edges with 4 Ag, and corners with 8 Ag (Ag–F/Cl/Br–Ag 122 to 137°). Through its 2 Br, 1 Cl and 3 F, Ag2 shares a face with 1 Ag, edges with 4 Ag, and corners with 8 Ag (Ag–F/Cl/Br–Ag 122 to 137°).", "The crystal's strongest bonds, judged by their lengths, formed layers before its relaxation, and now form a three-dimensional network. A bond that joins them, Ag–Br, has shortened from 3.30 to 2.86 Å.", "The magnetic order is undecided, since the lowest states are too close to rank with confidence."]}, "run_times": {"relaxation_and_ground_state": ["The learned potential PET-MAD, first guess at the structure, which DFT may not use (10 atoms): 16 s on 4 vCPUs (AMD EPYC).", "r²SCAN+rVV10 single point, 3 runs (10 atoms): from 9 s (108 k-points, light settings) to 13 s (48 k-points, spin-polarised) on 4 vCPUs (AMD EPYC), summing to 34 s.", "r²SCAN+rVV10 single point, 39 runs (spin-polarised): from 5 s (10 atoms, 108 k-points, light settings) to 42 s (20 atoms, 64 k-points, light settings) on 16 vCPUs, summing to 9.0 min.", "r²SCAN+rVV10 relaxation, 3 runs (10 atoms, spin-polarised): from 7 s (80 k-points, 2 steps) to 24 s (200 k-points, 7 steps) on 16 vCPUs, summing to 47 s.", "r²SCAN+rVV10 single point with band energies, 2 runs (10 atoms, 600 k-points, spin-polarised): 25 s (bands at 51 k-points) and 37 s (bands at 282 k-points) on 16 vCPUs (AMD EPYC).", "Together these used 2.9 vCPU-hours."]}}